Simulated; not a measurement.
{"material": "amorphous SiO₂/largely crystalline HfO₂ with an oxide layer of 75% Mg and 25% B", "family": "dipole layers between amorphous silica and largely crystalline hafnia", "design": {"dopant": "Mg", "codopant": "B", "share": 25}, "added_cations_1e14_per_cm2": {"B": 1.81, "Mg": 5.44}, "method": "Learned potentials made this structure. NEP89 quenched the two films, and PET-MAD relaxed them, and then, with every mass set to 25 u, melted the middle of the stack at 5000 K, held it at 3200 K for 4.5 ps, cooled it to 1400 K in 9 ps and then to 100 K, and relaxed it. r²SCAN at 500 eV (PAW, Γ point, dipole correction) then relaxed it for up to 12 steps, towards 0.12 eV/Å. Atoms tagged 0 stayed where the potentials put them, and those tagged 2 moved as one body. The undoped stacks' and crystalline oxides' values were calculated beforehand in the DFT code, with the same PAW files. A threshold shift is the vacuum step of a blank, which is the same stack with a layer of HfO₂, less this stack's.", "check_against_measurements": "This method missed its check: for six elements, differences between mean shifts were 0.32 V off, where 0.25 was allowed and predicting no change gives 0.44. That supports a large change's direction, and not its size. The other quantities are unchecked.", "limits": "There is no silicon channel, gate metal or fixed charge, and the layer was put at the interface by hand. The potentials have no explicit long-range electrostatics. PET-MAD's energies favour large dipoles more than r²SCAN's do, so it probably exaggerates differences between layers. The slab's free faces can set its gap. The melt's height is fixed by an assumed volume for each oxide, which the added thickness mostly repeats.", "note": "This is one small glass. Its step scatters from glass to glass by 0.6 to 1.2 V, depending on the layer, so only the mean of many is a prediction. A state's shares are as the DFT code divides it among the atoms, and another division would give other shares.", "zero_of_the_shifts": "The blank only adds HfO₂ to HfO₂, which should shift nothing, yet its vacuum step lies 0.26 ± 0.05 V from that of the stack with no layer, for an unknown cause. So the zero of these shifts is unsure by about that much, and those from the blank were mostly more negative than the measured ones. This layer's mean shift is negative from the blank and positive from the stack with no layer, so the calculation doesn't show which way it moves a threshold.", "threshold_shift_of_all_cells_V": {"mean": -0.248, "standard_error": 0.075, "cells": 127, "mean_from_the_stack_with_no_layer": 0.017}, "left_out_of_the_mean_because": "the gap was under 0.2 eV", "r2SCAN": {"vacuum_step_hafnia_less_silica_eV": -0.721, "slab_gap_eV": 0.016, "highest_filled_state_shares": {"O": 0.44, "Si": 0.55, "Hf": 0.0, "Mg": 0.0, "B": 0.0}, "lowest_empty_state_shares": {"O": 0.96, "Si": 0.0, "Hf": 0.03, "Mg": 0.0, "B": 0.0}, "threshold_shift_V": -0.45, "largest_force_left_eV_per_angstrom": 0.067, "dopants": {"B": {"effective_coordination_number": 2.97, "oxygen_bond_angstrom": 1.383, "share_of_its_oxygens_on_Si": 0.0, "share_of_its_oxygens_on_Hf": 0.67}, "Mg": {"effective_coordination_number": 4.33, "oxygen_bond_angstrom": 2.03, "share_of_its_oxygens_on_Si": 0.32, "share_of_its_oxygens_on_Hf": 0.68}}, "Si_O_Si_bridges": 44, "oxygens_on_one_Si": 6, "O_O_bonds": 0}, "structure_from_the_learned_potentials": {"cell_angstrom": [10.5, 10.5, 28.0], "elements": "O O O O O Si Si O O O O O O O Si O O Si O O O Si Si Si Si O O Si O O O Si O Si O O O O O O O Si O O O Si O Si O O Si Si O O Si O Si O O Si Si O O O Si O Si O O Si O Si Hf Hf Hf Hf Hf O O O O Hf O O Hf O Hf Hf Hf O O O O Hf O Hf O O O O O O O O O O O O O O O Hf Hf O Hf O Hf O O O Hf O Hf O O O O Hf O Hf O Hf Hf Hf O O O O O O O O O Hf O O Mg B B O O Mg Mg O O O Mg Mg O Mg O", "tags": "11101111001111100001111010001011000001101101100001000001001011000110000121212121212221212211122211122221221121121221221211112211111121221221221111111111111111111", "positions_angstrom": [[1.87, 9.073, 12.979], [2.492, 8.163, 10.595], [2.151, 4.902, 9.988], [6.349, 4.383, 5.677], [6.83, 9.151, 8.945], [1.974, 7.711, 12.087], [2.42, 3.982, 11.305], [6.201, 8.488, 11.36], [3.03, 7.819, 6.029], [0.044, 4.913, 8.408], [10.243, 0.262, 9.895], [7.584, 3.826, 11.989], [9.299, 9.424, 11.972], [6.192, 6.024, 12.304], [1.844, 0.165, 13.055], [4.617, 9.996, 6.198], [5.6, 1.878, 5.683], [1.66, 4.864, 8.464], [2.139, 3.711, 7.432], [4.976, 4.163, 14.326], [8.369, 6.937, 11.618], [6.75, 6.962, 11.167], [2.487, 9.109, 9.307], [7.954, 4.515, 5.941], [6.227, 9.777, 10.359], [3.749, 8.804, 8.378], [10.024, 2.492, 7.363], [2.183, 3.877, 5.811], [6.741, 2.772, 9.762], [4.959, 3.397, 7.757], [1.671, 0.794, 14.498], [7.994, 2.857, 10.819], [3.728, 3.622, 5.381], [8.817, 10.15, 6.077], [9.662, 0.844, 5.346], [1.021, 2.878, 5.215], [1.15, 9.013, 8.376], [7.514, 6.957, 15.07], [6.603, 6.662, 9.524], [2.187, 6.271, 7.869], [1.584, 4.177, 12.687], [3.033, 1.341, 10.687], [5.723, 0.973, 8.156], [9.613, 8.253, 9.695], [2.589, 0.158, 9.717], [6.803, 7.678, 8.228], [1.872, 5.429, 5.402], [10.202, 9.527, 8.86], [5.679, 7.827, 7.059], [3.128, 0.763, 12.211], [5.149, 3.364, 6.129], [10.038, 2.383, 5.735], [9.385, 9.998, 7.579], [8.171, 4.303, 7.557], [5.798, 0.552, 6.574], [4.339, 2.044, 10.061], [9.48, 3.697, 8.305], [8.848, 3.365, 5.195], [8.488, 1.423, 11.462], [4.233, 8.568, 6.864], [9.579, 7.961, 11.296], [9.216, 3.267, 9.82], [7.244, 10.468, 6.194], [8.555, 5.945, 5.425], [9.135, 7.288, 6.144], [1.946, 2.524, 10.713], [5.438, 2.349, 8.943], [8.223, 7.359, 7.503], [0.26, 7.228, 6.322], [1.817, 6.752, 6.357], [8.934, 8.699, 5.343], [9.725, 0.398, 11.43], [0.924, 1.352, 22.369], [5.275, 4.776, 18.7], [3.519, 3.102, 21.284], [10.285, 8.572, 18.514], [8.767, 6.602, 21.26], [3.57, 3.046, 19.126], [2.402, 4.851, 20.988], [6.304, 6.617, 18.835], [7.647, 4.853, 20.976], [2.657, 3.031, 17.137], [4.89, 3.106, 22.757], [7.332, 10.096, 22.794], [6.184, 1.35, 22.38], [8.92, 10.18, 19.184], [3.52, 6.604, 21.281], [6.112, 3.423, 15.896], [8.765, 10.102, 21.26], [2.076, 3.1, 22.805], [2.13, 3.506, 15.18], [0.924, 6.923, 18.502], [3.443, 8.456, 17.289], [6.184, 4.852, 22.377], [10.134, 3.102, 22.736], [0.928, 4.85, 22.371], [9.494, 3.163, 19.078], [6.177, 10.057, 18.486], [6.331, 1.572, 16.734], [4.929, 1.358, 20.798], [4.929, 8.352, 20.797], [7.333, 6.602, 22.792], [2.075, 6.602, 22.797], [3.782, 10.115, 19.22], [7.648, 8.351, 20.973], [10.176, 1.355, 20.779], [6.173, 3.037, 19.049], [9.088, 0.907, 16.953], [10.177, 8.356, 20.781], [9.722, 4.689, 14.232], [6.165, 7.94, 16.697], [6.186, 8.35, 22.376], [7.776, 6.578, 17.354], [7.332, 3.103, 22.794], [0.928, 8.353, 22.368], [3.798, 6.472, 19.035], [3.517, 10.105, 21.28], [4.888, 10.105, 22.752], [0.721, 9.376, 16.789], [2.074, 10.103, 22.801], [2.394, 10.175, 17.638], [8.942, 6.612, 19.154], [5.139, 1.391, 18.621], [8.662, 8.465, 17.274], [10.135, 6.603, 22.735], [4.888, 6.604, 22.757], [4.378, 4.128, 16.927], [4.994, 8.257, 18.565], [1.158, 1.579, 17.329], [3.085, 5.0, 14.034], [3.703, 1.222, 17.134], [10.341, 5.118, 18.67], [8.765, 3.103, 21.261], [10.133, 1.279, 18.672], [2.401, 1.354, 20.986], [10.176, 4.85, 20.783], [9.804, 2.369, 14.746], [2.403, 8.356, 20.987], [4.927, 4.857, 20.798], [1.034, 10.165, 19.146], [10.132, 10.108, 22.734], [7.648, 1.352, 20.982], [7.156, 9.411, 15.158], [7.518, 10.229, 16.975], [9.467, 5.456, 16.912], [2.267, 6.088, 15.476], [5.697, 4.177, 12.44], [9.083, 3.51, 14.586], [6.902, 8.115, 15.482], [7.701, 3.633, 14.698], [0.408, 7.264, 11.867], [7.983, 5.611, 13.563], [0.961, 2.677, 13.804], [6.778, 4.796, 17.136], [1.43, 4.519, 17.624], [2.87, 6.606, 12.756], [2.528, 6.659, 17.39], [0.538, 5.107, 15.71], [3.907, 4.094, 11.855], [0.11, 0.724, 15.739], [0.489, 0.869, 12.34]]}, "structure_after_r2SCAN": {"cell_angstrom": [10.5, 10.5, 28.0], "elements": "O O O O O Si Si O O O O O O O Si O O Si O O O Si Si Si Si O O Si O O O Si O Si O O O O O O O Si O O O Si O Si O O Si Si O O Si O Si O O Si Si O O O Si O Si O O Si O Si Hf Hf Hf Hf Hf O O O O Hf O O Hf O Hf Hf Hf O O O O Hf O Hf O O O O O O O O O O O O O O O Hf Hf O Hf O Hf O O O Hf O Hf O O O O Hf O Hf O Hf Hf Hf O O O O O O O O O Hf O O Mg B B O O Mg Mg O O O Mg Mg O Mg O", "tags": "11101111001111100001111010001011000001101101100001000001001011000110000121212121212221212211122211122221221121121221221211112211111121221221221111111111111111111", "positions_angstrom": [[1.723, 9.232, 12.979], [2.45, 8.277, 10.621], [2.192, 4.983, 9.959], [6.349, 4.383, 5.677], [6.868, 9.169, 8.929], [1.88, 7.871, 12.092], [2.316, 4.036, 11.247], [6.072, 8.549, 11.308], [3.03, 7.819, 6.029], [0.044, 4.913, 8.408], [10.273, 0.266, 9.891], [7.426, 3.793, 11.933], [9.239, 9.501, 11.96], [6.078, 6.079, 12.26], [1.703, 0.328, 13.076], [4.617, 9.996, 6.198], [5.6, 1.878, 5.683], [1.66, 4.864, 8.464], [2.139, 3.711, 7.432], [4.708, 4.36, 14.268], [8.254, 7.065, 11.642], [6.661, 7.018, 11.139], [2.484, 9.161, 9.291], [7.954, 4.515, 5.941], [6.179, 9.79, 10.273], [3.749, 8.804, 8.378], [10.024, 2.492, 7.363], [2.183, 3.877, 5.811], [6.753, 2.788, 9.644], [4.959, 3.397, 7.757], [1.427, 0.959, 14.513], [7.925, 2.877, 10.761], [3.728, 3.622, 5.381], [8.817, 10.15, 6.077], [9.662, 0.844, 5.346], [1.021, 2.878, 5.215], [1.15, 9.013, 8.376], [7.079, 7.332, 14.928], [6.556, 6.688, 9.52], [2.187, 6.271, 7.869], [1.363, 4.336, 12.518], [2.99, 1.41, 10.672], [5.723, 0.973, 8.156], [9.561, 8.283, 9.698], [2.623, 0.213, 9.685], [6.803, 7.678, 8.228], [1.872, 5.429, 5.402], [10.202, 9.527, 8.86], [5.679, 7.827, 7.059], [2.998, 0.895, 12.227], [5.149, 3.364, 6.129], [10.038, 2.383, 5.735], [9.385, 9.998, 7.579], [8.171, 4.303, 7.557], [5.798, 0.552, 6.574], [4.36, 2.065, 10.112], [9.48, 3.697, 8.305], [8.848, 3.365, 5.195], [8.364, 1.397, 11.343], [4.233, 8.568, 6.864], [9.509, 8.033, 11.299], [9.206, 3.295, 9.837], [7.244, 10.468, 6.194], [8.555, 5.945, 5.425], [9.135, 7.288, 6.144], [1.896, 2.585, 10.605], [5.411, 2.356, 8.929], [8.223, 7.359, 7.503], [0.26, 7.228, 6.322], [1.817, 6.752, 6.357], [8.934, 8.699, 5.343], [9.661, 0.46, 11.379], [0.394, 1.72, 22.144], [4.787, 5.226, 18.512], [2.988, 3.471, 21.059], [9.772, 8.863, 18.365], [8.236, 6.971, 21.036], [3.075, 3.376, 18.922], [1.872, 5.219, 20.763], [5.828, 7.026, 18.655], [7.117, 5.222, 20.751], [2.214, 3.373, 16.983], [4.359, 3.475, 22.532], [6.801, 10.465, 22.569], [5.653, 1.719, 22.155], [8.399, 10.563, 18.918], [2.989, 6.972, 21.056], [5.758, 3.716, 15.86], [8.234, 10.47, 21.035], [1.545, 3.468, 22.58], [1.712, 3.765, 15.014], [0.451, 7.273, 18.266], [2.941, 8.812, 17.04], [5.653, 5.22, 22.152], [9.603, 3.47, 22.511], [0.398, 5.218, 22.146], [8.974, 3.53, 18.82], [5.686, 10.359, 18.338], [5.898, 1.859, 16.668], [4.398, 1.727, 20.573], [4.399, 8.721, 20.572], [6.802, 6.971, 22.566], [1.544, 6.971, 22.572], [3.249, 10.495, 18.969], [7.118, 8.72, 20.748], [9.645, 1.724, 20.554], [5.621, 3.392, 18.821], [8.623, 1.304, 16.716], [9.646, 8.724, 20.556], [9.363, 4.9, 14.066], [5.658, 8.278, 16.498], [5.655, 8.718, 22.15], [7.307, 6.94, 17.156], [6.801, 3.472, 22.568], [0.397, 8.722, 22.143], [3.312, 6.814, 18.782], [2.986, 10.474, 21.055], [4.357, 10.474, 22.527], [0.173, 9.774, 16.606], [1.543, 10.471, 22.576], [1.954, 10.538, 17.351], [8.472, 6.982, 18.93], [4.64, 1.67, 18.435], [8.212, 8.797, 17.064], [9.604, 6.972, 22.51], [4.358, 6.972, 22.532], [3.933, 4.499, 16.753], [4.5, 8.612, 18.346], [0.7, 1.943, 17.145], [2.837, 5.136, 13.926], [3.271, 1.573, 16.902], [9.842, 5.453, 18.449], [8.235, 3.471, 21.036], [9.636, 1.663, 18.44], [1.87, 1.723, 20.761], [9.646, 5.219, 20.558], [9.414, 2.546, 14.406], [1.873, 8.724, 20.762], [4.396, 5.225, 20.573], [0.542, 10.484, 18.853], [9.602, 10.476, 22.509], [7.117, 1.72, 20.757], [6.707, 9.788, 15.029], [7.101, 10.565, 16.881], [9.006, 5.826, 16.679], [1.891, 6.314, 15.295], [5.577, 4.22, 12.449], [8.709, 3.714, 14.376], [6.436, 8.491, 15.322], [7.353, 3.866, 14.655], [0.339, 7.353, 11.878], [7.692, 5.948, 13.601], [0.634, 2.877, 13.603], [6.359, 5.143, 17.049], [0.938, 4.845, 17.418], [2.809, 6.782, 12.757], [2.057, 6.995, 17.183], [0.122, 5.377, 15.518], [3.751, 4.122, 11.918], [-0.351, 1.027, 15.525], [0.371, 1.031, 12.304]]}, "run_times": ["melt and quench of 2 cells with the learned potential PET-MAD, 64 runs (161 atoms): 2,740 to 5,607 s each on 4 vCPUs (AMD EPYC, Intel Xeon).", "r²SCAN relaxation, 128 runs (161 atoms): 110 to 922 s each on 16 vCPUs (AMD EPYC, Intel Xeon).", "HSE06 single point, 4 runs (161 atoms): 529 to 701 s each on 16 vCPUs (AMD EPYC, Intel Xeon)."]}